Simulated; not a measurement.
{"film": "amorphous In₂O₃", "defect": "an oxygen vacancy", "series": "Oxygen vacancies in amorphous In₂O₃, from site to site", "method": "Plane-wave PAW DFT in our DFT code, at the one k-point (¼, ¼, ¼) and at the film's own fixed lattice. r²SCAN found the structures, with the middle of a smooth cutoff at 330 eV in the searches and then at 540 eV. HSE06, DD-PBE0 and HISS are single points at those structures, at 510 eV. DD-PBE0 has 1/ε∞ = 0.243 of exact exchange, by the film's calculated ε∞, and HISS is a double range-separated hybrid. An even number of electrons was relaxed without spin, and then tested for a lower magnetic state in r²SCAN, but in the hybrids only at saddles with a narrow gap. \"HSE06, relaxed\" is no single point, but has each structure converged again in HSE06. At each charge DFT relaxed starting structures about the site, and for a full shell that stayed there a learned potential proposed more. The lowest form at the site was taken, which needn't be the lowest in the cell. Where hops were searched, it then settled, step by step, into any lower minimum that it reaches with its electrons kept, either over less than 0.2 eV or, if that minimum is no hop away, by a way no higher than its lowest hop. Values are for the settled form unless they say otherwise. A vacancy lies at that O site of the perfect film which is left over when all O are matched to those by the least movement, so it can move while trapped electrons stay on some of the same metals. An ionised one often settles at another site, and its main level then includes that move. Annealing, which wasn't done, would let an ionised one find lower sites and the glass close up further about it, and so raise its levels. A formation energy has the Fermi level at the conduction edge, counts O from ½O₂ and H from ½H₂ at rest, and has Kumagai and Oba's correction for a charge's images. A level (q/q′) is the Fermi level at which those charges tie. Levels are counted from the same method's conduction edge in the perfect cell, with its atoms at rest, so a negative one is in the gap and a positive one in the band. That edge is at Γ, from a 2×2×2 mesh. Electrons that spread over more than a quarter of the atoms are the band's, and give no value. Atoms' shares and charges, lengths and harmonic wavenumbers are r²SCAN's. A free energy adds the ideal gas and three modes for each atom that comes or goes, and no other change in the film's vibrations or edges. To see whether the glass itself had relaxed, each full shell's form was undone, with any missing O put back in the best of up to 25 holes. A form one hop away wasn't, and may include such a gain. It's the end of one of the lowest few hops, and others may end lower. In, Ga and Zn count as bonded to O within 2.65, 2.35 and 2.5 Å, and to H within 2.45, 2.2 and 2.25. A bond to O is broken or made if it passes that by 0.15 Å on both sides. Coordinates are in Å from the O, the vacant site, the H or the middle of two H.", "film's_making": "The film is modelled by 7 cubic, periodic and stoichiometric cells of 180 atoms, with no surface and no hydrogen of their own. A learned potential cooled each from a melt, at 30 K/ps from 1,900 to 700 K, at no pressure. Most compositions were cooled more slowly, but those like this one then tend to crystallise. 5 more of this film's cells were dropped for beginning to crystallise. r²SCAN relaxed the cells to zero pressure, though a cube keeps a shear stress of about 1 GPa, and aged them: it put a vacancy (neutral, and +2) or a proton at each O, or a hydride beside each metal atom, relaxed, undid that and relaxed again, and kept any form that was over 0.04 eV lower with no O–O or metal–metal bond. A wider search can still find lower ones. A sputtered or ALD film isn't made so, and its structure may differ.", "known_errors": "At 34 sites r²SCAN's search was repeated with twice the effort and another seed. Of their 60 forms, 49 kept their energy within 0.05 eV. Seven came out lower, by up to 0.4 eV (about 30% of r²SCAN's gap), and four higher, by up to 0.75. Forms in five compositions were relaxed again in cells eight times as large, in r²SCAN at the lower cutoff and with no new search. Some bare vacancies then gave their electrons to the band, and fell by 0.4 to 1.5 eV (30% of r²SCAN's gap or more), so the small cell can hold forms that a film wouldn't. They were all three neutral ones whose filled level lay within 0.3 eV of the conduction edge, three of 13 from there to 0.7, and seven of nine at +1 within 0.6, but none of 13 deeper forms. With electrons kept at the defect, 39 levels moved by 0.05 eV (root mean square; 4% of that gap), and 81 formation energies by 0.06, but 20 others, in which more than five atoms move over 0.5 Å, by 0.18 (15%). At the same structures, 16 r²SCAN levels differed in VASP by 0.04 eV, and 40 formation energies by 0.07 (root mean squares; 3 and 5% of the gap). From each method's conduction edge, 29 levels lay on average 0.57 eV higher in r²SCAN than in the RPA with G₀W₀'s edge, and 0.40 higher in HSE06 (19 and 14% of G₀W₀'s gap). DD-PBE0's and HISS's differed from the RPA's by 2 and 5% of it (root mean squares), though their gaps are 17% wider. Where the ionised vacancy barely stays at its site, how far it settles depends on the search. ", "lab_check": "We found no measured thermodynamic level or formation energy of this defect in an amorphous film, so those and their trends with composition are unchecked. In crystalline ZnO, each method makes the vacancy deep, with no stable +1 charge, as is observed. Its filled level's depth there was 32% (1.0 eV) less than its absorption peak's energy in HSE06, which misses our bar of 0.8 eV, and 9 to 11% less in DD-PBE0 and HISS. With no bar set, 53 neutral vacancies' filled levels in amorphous InGaZnO₄ were compared with the mean optical depths of states in two sorts of transistor, which were put down to vacancies only by comparison with DFT. On average HSE06's were 17 and 31% too shallow, DD-PBE0's 36 and 13% too deep, and HISS's within 15%. HSE06's gap of amorphous InGaZnO₄ is 21% under measured ones, and DD-PBE0's and HISS's are 8 to 9% over.", "cell": {"atoms": "In72 O108", "side_Å": 13.43, "film's_density_g/cm³": 6.77}, "site": "cell 5, site 153 (In4), an O that was chosen at random, apart from its cell's others", "that_O_in_the_perfect_film": {"its_metals_(and_how_many_O_each_has)": "In at 2.17 Å (6 O), In at 2.18 Å (6 O), In at 2.29 Å (6 O), In at 2.37 Å (6 O)", "Bader_charge_e": -1.29, "electron's_potential_energy_over_the_mean_at_O_eV": 0.49, "atoms_within_3.5_Å_xyz": "O 0.00 0.00 0.00; In 1.31 1.57 0.73; In -2.15 -0.21 -0.31; In 0.14 -1.26 -1.91; In -0.21 -1.00 2.14; O -1.24 -2.26 -0.48; O -1.97 0.13 1.92; O 1.99 -0.04 -2.01; O 1.09 0.53 2.69; O 1.54 -2.10 1.49; O 1.03 2.76 -0.97; In 2.81 -1.34 -0.12; O -1.69 -0.33 -2.64; O -0.24 2.94 1.39; O 1.56 -2.75 -1.19; O 3.25 0.51 0.77"}, "cell's_gap_eV": {"r²SCAN": 1.09, "HSE06": 1.99, "DD-PBE0": 2.61, "HISS": 2.88, "HSE06, relaxed": 2.06}, "calculated_static_permittivity_in_the_correction": 15.9, "charges": [{"charge": "+2", "starting_structures": "27, of which 1 went to another place or bonding", "film's_change": {"furthest_move": "O by 1.14 Å", "move_over_0.5_Å": "2 O", "bonds_broken": "2 In–O", "bonds_made": "2 In–O"}, "atoms_within_3.5_Å_xyz": "O -0.75 -1.31 -0.10; In -0.29 -1.08 2.08; In -2.34 -0.04 -0.38; In 1.46 1.75 0.81; O 0.60 2.24 -1.00; In 0.06 -1.42 -2.09; O -1.94 0.35 1.82; O 1.86 -0.15 -1.95; O 1.03 0.51 2.51; O 1.54 -2.14 1.46; In 2.76 -1.36 -0.13; O -1.78 -0.34 -2.65; O 3.22 0.49 0.80; O -0.18 3.05 1.40; O 1.49 -2.81 -1.21", "formation_energy_eV": {"r²SCAN": 1.19, "HSE06": 1.19, "DD-PBE0": 1.76, "HISS": 2.26, "HSE06, relaxed": 1.32}, "of_which_the_images'_correction_in_r²SCAN_eV": 0.35, "to_add_for_a_free_energy_eV": {"for its O, against 0.2 bar of O₂": {"100 °C": -0.37}}}, {"charge": "+1", "starting_structures": "1, of which 1 gave electrons to the conduction band", "no_form": "r²SCAN found none here, and the hybrids weren't tried."}, {"charge": "0", "starting_structures": "57, of which 55 gave electrons to the conduction band and 2 went to another place or bonding", "no_form": "r²SCAN found none here, and the hybrids weren't tried."}], "level_(+2/0)_from_the_conduction_edge_eV": "None was found: in r²SCAN no starting structure held further electrons at the defect while that stayed at its site, so there it's a shallow donor.", "note_on_the_runs": "A run of rough relaxations has up to four, with the time of all and the steps of the longest.", "run_times": ["rough r²SCAN relaxations of a search, in our DFT code, 17 runs (179 to 180 atoms): 38 to 475 s each on 8 vCPUs (AMD EPYC).", "relaxations with a learned potential, and not DFT (179 atoms): 7 s on one shared H100.", "rough r²SCAN relaxations of a search, in our DFT code, 9 runs (179 atoms): 197 to 1,586 s each on 4 vCPUs (AMD EPYC, Intel Xeon).", "r²SCAN relaxation and single point, in our DFT code (179 atoms): 350 s on 8 vCPUs (AMD EPYC).", "single points in HSE06, DD-PBE0, HISS, with the search for lower states, in our DFT code, 2 runs (179 to 180 atoms): 36 to 41 s each on one H200.", "HSE06 relaxation and single point, in our DFT code, 2 runs (179 to 180 atoms): 24 to 25 s each on one H200.", "the molecule O₂ in each method, in our DFT code (2 atoms): 53 s on one H200.", "r²SCAN force constants by finite differences, in our DFT code (180 atoms): 324 s on 8 vCPUs (AMD EPYC).", "r²SCAN relaxation and single point, in our DFT code (180 atoms): 15 s on one H200.", "single points in r²SCAN, HSE06, DD-PBE0, HISS, with the search for lower states, in our DFT code (180 atoms): 147 s on one H200.", "single points in HSE06, with the search for lower states, in our DFT code (180 atoms): 46 s on one H200."]}